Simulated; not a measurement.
{"material": "amorphous Zn₇₉In₁₂Ga₉ oxide", "family": "amorphous oxide semiconductors", "design": {"base": "Zn", "second": "Ga", "second_percent": 9, "third": "In", "third_percent": 12, "fourth": null, "fourth_percent": 0}, "nominal_atomic_percent": {"Ga": 4.28, "In": 5.7, "O": 52.49, "Zn": 37.53}, "method": "One cell of this glass, which learned potentials quenched from the melt and DFT then relaxed. One cell's values scatter about the glass's. Springs kept the hot anions from pairing. So fast a quench leaves more disorder than a real glass has, and the composition may really crystallise or unmix. VASP then calculated the cells in r²SCAN+rVV10 at one k-point, without spin. A cell counts as relaxed if no force is over 0.15 eV/Å. A learned potential proposes how the ions follow a strain or a field, and directions in which it slides are pinned. That can leave one cell's modulus a fifth too high. The moduli are Voigt's averages, an upper bound. Neighbours are counted within 1.32 times the cation's usual distance to its three nearest anions, and their means are over the cations. The mean bond length averages each kind of bond's median. The formation energy is from the elements' crystals and molecules, whose runs had their own cutoff and k-meshes, with no correction. The electrons' responses are plain r²SCAN's. ε∞ is from our DFT code, by perturbation theory on a 3×3×3 mesh, with the cells as VASP had relaxed them. The ions' part of κ is VASP's, with Born charges from a finite field at one k-point. The spectrum is VASP's, of independent electrons on a 3×3×3 mesh, with the empty bands raised by HSE06's shift. Tauc's line is fitted where α is 30,000 to 200,000 per cm, and no gap is given where it ends well below the cells' lowest transitions. The index is at 633 nm, from our DFT code's ε∞, with that spectrum's dispersion.", "check_against_measurements": {"summary": "Against measurements on dense films and bulk glasses of oxides and oxynitrides, this method's mean error, and its root-mean-square error in a change, were: density 1% low and 5% (45 cases); Young's modulus 18% low and 21% (29 cases); index 1% high and 3% (34 cases); dielectric constant κ 3% low and 37% (76 cases); Tauc gap 13% low and 23% (31 cases, and 1 with no value). Over amorphous materials of all sorts, they were 1% high and 2% for 50 bond lengths, and 1% high and 13% for 53 coordination numbers. No formation energy or thermal conductivity was compared. Those cases had ε∞ from VASP's finite field at one k-point, so the index and κ with our DFT code's ε∞ haven't been compared with measurements.", "properties": {"density": {"bar": "met", "least_change_taken_as_resolved": "12%"}, "Young's modulus": {"bar": "missed, with an error in a change of 21% (23% among films), against a bar of 11% and 64% for predicting no change", "least_change_taken_as_resolved": "26%"}, "refractive index": {"bar": "missed, with an error in a change of 4.1% among films, against a bar of 3.5% and 19% for predicting no change", "least_change_taken_as_resolved": "7%"}, "dielectric constant κ": {"bar": "missed, with an error in a change of 37% (45% among films), against a bar of 15% and 90% for predicting no change", "least_change_taken_as_resolved": "57%"}, "mean bond length": {"bar": "missed, with an error in a change of 2.7% among films, against a bar of 2% and 22% for predicting no change", "least_change_taken_as_resolved": "4%"}, "mean coordination number": {"bar": "missed, with an error in a change of 13% (15% among films), against a bar of 10% and 69% for predicting no change", "least_change_taken_as_resolved": "17%"}}}, "atoms_in_the_cell": {"Ga": 4, "In": 6, "O": 53, "Zn": 38}, "density_g_per_cm3": 5.596, "youngs_modulus_gpa": 91.657, "mean_coordination": 4.271, "mean_bond_length_angstrom": 2.004, "formation_energy_ev_per_atom": -1.607, "static_dielectric_constant": 11.393, "refractive_index": 2.134, "bulk_modulus_gpa": 103.507, "shear_modulus_gpa": 33.887, "electronic_dielectric_constant": 4.222, "hse06_gap_between_levels_at_gamma_ev": 2.415, "failures": [], "structure_from_the_learned_potential": {"cubic_cell_side_angstrom": 10.88, "positions_angstrom": {"Ga": [[7.66, 10.169, 4.964], [5.529, 1.02, 9.394], [9.273, 8.755, 7.204], [7.603, 7.831, 9.621]], "In": [[10.078, 5.413, 9.708], [10.854, 0.845, 5.77], [8.858, 0.356, 8.302], [7.938, 5.61, 6.763], [3.199, 2.183, 0.561], [0.225, 8.282, 10.002]], "O": [[8.043, 9.054, 3.477], [3.187, 6.202, 9.256], [2.774, 6.414, 1.72], [0.22, 6.786, 8.47], [3.784, 1.439, 5.08], [7.339, 0.905, 9.544], [5.159, 10.617, 2.355], [3.057, 9.087, 3.435], [5.42, 5.322, 1.042], [5.735, 9.514, 5.291], [4.708, 10.314, 9.898], [0.414, 8.066, 3.214], [1.395, 1.341, 7.441], [5.833, 3.099, 3.043], [2.502, 4.063, 0.055], [6.758, 7.218, 8.078], [6.836, 0.973, 4.808], [6.85, 8.563, 0.296], [9.245, 1.879, 6.825], [8.011, 3.524, 0.579], [9.106, 8.777, 9.095], [9.202, 7.311, 6.176], [0.11, 6.402, 0.411], [6.681, 6.325, 5.245], [0.469, 3.792, 8.93], [2.838, 1.84, 2.569], [0.041, 0.672, 2.334], [9.85, 9.093, 1.009], [5.739, 7.398, 2.798], [8.66, 4.525, 8.438], [8.113, 6.259, 10.468], [0.142, 4.067, 2.448], [5.165, 2.113, 0.017], [8.489, 6.17, 2.444], [4.24, 6.994, 6.857], [7.866, 0.699, 1.73], [1.563, 10.292, 5.305], [8.829, 3.075, 3.791], [1.596, 9.234, 0.423], [10.044, 0.969, 10.035], [9.962, 4.764, 6.029], [5.615, 4.452, 8.996], [0.935, 2.529, 4.863], [1.929, 0.924, 10.462], [9.436, 0.03, 4.496], [10.485, 10.151, 7.309], [1.76, 6.895, 5.952], [7.87, 9.919, 6.824], [3.236, 3.998, 7.116], [4.037, 4.813, 4.238], [6.701, 3.812, 6.2], [1.956, 9.046, 8.644], [5.064, 1.447, 7.684]], "Zn": [[0.979, 2.287, 2.859], [7.892, 2.465, 5.469], [0.26, 10.825, 0.561], [6.053, 3.488, 1.133], [2.328, 4.465, 8.868], [2.507, 2.406, 6.248], [2.492, 7.39, 7.832], [8.414, 1.66, 0.108], [5.198, 3.37, 7.464], [6.874, 6.665, 1.243], [10.071, 3.472, 7.484], [5.019, 9.035, 3.504], [6.286, 1.184, 2.896], [2.054, 8.202, 1.987], [3.992, 2.885, 3.756], [2.845, 10.071, 10.043], [10.516, 3.972, 4.413], [0.756, 1.841, 9.216], [5.023, 6.148, 8.416], [10.004, 7.269, 1.914], [4.383, 6.049, 2.747], [7.27, 4.524, 9.866], [8.944, 4.28, 2.164], [8.065, 9.634, 1.525], [3.297, 5.587, 5.854], [2.914, 0.114, 3.883], [1.698, 8.39, 4.73], [5.84, 7.918, 6.339], [10.324, 9.716, 3.202], [0.02, 6.395, 6.498], [6.008, 4.557, 4.534], [5.465, 9.89, 0.684], [5.266, 0.507, 5.992], [1.341, 5.128, 1.362], [9.18, 1.355, 3.0], [7.534, 7.242, 3.821], [1.649, 10.262, 7.272], [3.782, 5.659, 0.102]]}}, "structure_relaxed_by_dft": {"cubic_cell_side_angstrom": 10.846, "positions_angstrom": {"Ga": [[7.642, 10.14, 4.954], [5.518, 1.007, 9.36], [9.255, 8.708, 7.169], [7.574, 7.824, 9.587]], "In": [[10.032, 5.38, 9.695], [10.829, 0.848, 5.75], [8.845, 0.321, 8.289], [7.909, 5.581, 6.736], [3.197, 2.165, 0.559], [0.221, 8.247, 9.976]], "O": [[8.027, 9.034, 3.456], [3.166, 6.205, 9.232], [2.779, 6.388, 1.717], [0.172, 6.764, 8.438], [3.777, 1.438, 5.06], [7.324, 0.894, 9.511], [5.091, 10.613, 2.364], [3.057, 9.036, 3.427], [5.421, 5.304, 1.032], [5.709, 9.491, 5.276], [4.7, 10.257, 9.855], [0.41, 8.032, 3.218], [1.392, 1.347, 7.419], [5.823, 3.111, 3.033], [2.506, 4.043, 0.053], [6.741, 7.185, 8.043], [6.812, 0.976, 4.793], [6.812, 8.548, 0.295], [9.213, 1.852, 6.816], [8.011, 3.522, 0.559], [9.08, 8.776, 9.066], [9.158, 7.281, 6.112], [0.12, 6.38, 0.409], [6.647, 6.298, 5.23], [0.458, 3.788, 8.921], [2.829, 1.828, 2.558], [0.034, 0.671, 2.328], [9.83, 9.062, 1.009], [5.742, 7.377, 2.786], [8.616, 4.507, 8.413], [8.091, 6.248, 10.436], [0.14, 4.058, 2.443], [5.162, 2.09, 0.025], [8.464, 6.145, 2.453], [4.22, 6.988, 6.825], [7.823, 0.696, 1.724], [1.574, 10.282, 5.274], [8.791, 3.072, 3.782], [1.596, 9.198, 0.425], [10.019, 0.96, 10.005], [9.91, 4.738, 6.019], [5.557, 4.429, 8.985], [0.933, 2.534, 4.852], [1.929, 0.912, 10.427], [9.409, 0.038, 4.487], [10.467, 10.107, 7.264], [1.746, 6.871, 5.927], [7.833, 9.873, 6.813], [3.216, 4.002, 7.095], [4.013, 4.795, 4.223], [6.672, 3.8, 6.188], [1.932, 9.013, 8.617], [5.02, 1.44, 7.658]], "Zn": [[0.978, 2.281, 2.856], [7.871, 2.456, 5.468], [0.279, 10.795, 0.56], [6.052, 3.472, 1.122], [2.321, 4.455, 8.842], [2.505, 2.406, 6.225], [2.483, 7.377, 7.794], [8.399, 1.657, 0.106], [5.168, 3.362, 7.432], [6.866, 6.651, 1.242], [10.035, 3.441, 7.473], [5.014, 9.001, 3.493], [6.257, 1.191, 2.892], [2.047, 8.169, 1.984], [3.978, 2.881, 3.747], [2.843, 10.021, 10.012], [10.486, 3.979, 4.396], [0.759, 1.846, 9.196], [4.998, 6.133, 8.381], [9.982, 7.229, 1.922], [4.384, 6.031, 2.745], [7.222, 4.519, 9.828], [8.906, 4.264, 2.163], [8.042, 9.601, 1.499], [3.279, 5.578, 5.823], [2.931, 0.112, 3.832], [1.699, 8.375, 4.723], [5.832, 7.902, 6.323], [10.282, 9.681, 3.187], [0.012, 6.367, 6.466], [6.004, 4.542, 4.501], [5.435, 9.872, 0.701], [5.244, 0.5, 5.974], [1.351, 5.106, 1.362], [9.139, 1.353, 2.991], [7.535, 7.224, 3.834], [1.661, 10.238, 7.246], [3.783, 5.641, 0.095]]}}, "run_times": ["r²SCAN response to a field in our DFT code, 4 runs (99 to 101 atoms): 27 to 30 s each on one H100."]}